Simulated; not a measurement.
{"material": "amorphous SiO₂/largely crystalline HfO₂ with an oxide layer of 50% Ag and 50% Dy", "family": "dipole layers between amorphous silica and largely crystalline hafnia", "design": {"dopant": "Ag", "codopant": "Dy", "share": 50}, "added_cations_1e14_per_cm2": {"Ag": 3.63, "Dy": 3.63}, "method": "Learned potentials made this structure. NEP89 quenched the two films, and PET-MAD relaxed them, and then, with every mass set to 25 u, melted the middle of the stack at 5000 K, held it at 3200 K for 4.5 ps, cooled it to 1400 K in 9 ps and then to 100 K, and relaxed it. r²SCAN in our DFT code at 500 eV (PAW, Γ point, dipole correction) then relaxed it for up to 12 steps, towards 0.12 eV/Å. Atoms tagged 0 stayed where the potentials put them, and those tagged 2 moved as one body. The undoped stacks' and crystalline oxides' values were calculated beforehand in our DFT code, with the same PAW files. A threshold shift is the vacuum step of a blank, which is the same stack with a layer of HfO₂, less this stack's. The learned potential is poor for open 4f shells, so it melted Y in place of Dy, and only the DFT relaxation tells the two apart. There Dy is trivalent, with its 4f electrons held in the core, so their levels are left out of the gap.", "check_against_measurements": "This method missed its check: for six elements, differences between mean shifts were 0.32 V off, where 0.25 was allowed and predicting no change gives 0.44. That supports a large change's direction, and not its size. The other quantities are unchecked. No measured shift was compared for Ag. Measured with Dy alone, in other stacks: about −0.25 V from a 1 nm cap, of which an unknown share reached the interface (Van Elshocht et al., Journal of Vacuum Science and Technology B 27, 209, 2009).", "limits": "There is no silicon channel, gate metal or fixed charge, and the layer was put at the interface by hand. The potentials have no explicit long-range electrostatics. PET-MAD's energies favour large dipoles more than r²SCAN's do, so it probably exaggerates differences between layers. The slab's free faces can set its gap. The melt's height is fixed by an assumed volume for each oxide, which the added thickness mostly repeats.", "note": "This is one small glass. Its step scatters from glass to glass by 0.6 to 1.2 V, depending on the layer, so only the mean of many is a prediction. A state's shares are as our DFT code divides it among the atoms, and another division would give other shares.", "caution": "Some of these results are doubtful; see the notes after them.", "zero_of_the_shifts": "The blank only adds HfO₂ to HfO₂, which should shift nothing, yet its vacuum step lies 0.26 ± 0.05 V from that of the stack with no layer, for an unknown cause. So the zero of these shifts is unsure by about that much, and those from the blank were mostly more negative than the measured ones.", "threshold_shift_of_all_cells_V": {"mean": -0.834, "standard_error": 0.084, "cells": 120, "mean_from_the_stack_with_no_layer": -0.566}, "r2SCAN": {"vacuum_step_hafnia_less_silica_eV": -0.55, "slab_gap_eV": 3.228, "highest_filled_state_shares": {"O": 0.42, "Si": 0.01, "Hf": 0.02, "Dy": 0.01, "Ag": 0.54}, "lowest_empty_state_shares": {"O": 0.45, "Si": 0.03, "Hf": 0.05, "Dy": 0.02, "Ag": 0.45}, "threshold_shift_V": -1.125, "largest_force_left_eV_per_angstrom": 0.899, "dopants": {"Ag": {"effective_coordination_number": 3.86, "oxygen_bond_angstrom": 2.372, "share_of_its_oxygens_on_Si": 0.65, "share_of_its_oxygens_on_Hf": 0.53}, "Dy": {"effective_coordination_number": 5.41, "oxygen_bond_angstrom": 2.273, "share_of_its_oxygens_on_Si": 0.33, "share_of_its_oxygens_on_Hf": 0.83}}, "Si_O_Si_bridges": 40, "oxygens_on_one_Si": 16, "O_O_bonds": 0}, "structure_from_the_learned_potentials": {"cell_angstrom": [10.5, 10.5, 29.0], "elements": "O O O Si O O O Si Si Si O O O O Si O O O O O O O O O O Si Si O O O Si Si O Si O O Si O O O Si Si Si O Si O O Si O O O O O O O O Si O Si O O Si Si O Si O Si Si O Si O O O Hf O O Hf O O Hf O O O Hf O O Hf Hf Hf O O Hf Hf O O O Hf Hf O O O O O O O Hf O Hf Hf Hf O O O O O O O Hf O O Hf O O Hf O Hf O O O Hf Hf O Hf O O O O O O O O Hf Hf O O O O Dy Dy O O Ag Dy O Ag Ag Dy Ag O O", "tags": "1001110110101101100000101001101011100010000010100111001000101100001101112212211111121222211122112122221221111212122211112211211111112121122221211111111111111111", "positions_angstrom": [[7.789, 8.246, 14.268], [8.244, 7.063, 5.162], [1.873, 1.411, 6.981], [1.19, 2.945, 12.325], [7.06, 3.369, 15.028], [2.486, 6.235, 10.125], [1.326, 9.439, 7.25], [6.109, 5.314, 10.674], [9.933, 2.654, 9.67], [7.905, 9.722, 8.457], [8.766, 10.442, 12.674], [9.821, 8.393, 6.44], [6.376, 5.07, 12.214], [4.911, 6.548, 16.489], [4.308, 3.884, 6.37], [3.377, 4.75, 17.907], [4.739, 0.089, 10.589], [9.495, 9.501, 8.787], [7.973, 9.884, 5.246], [5.726, 4.216, 5.647], [7.394, 2.097, 5.514], [3.8, 10.243, 7.475], [9.705, 9.657, 14.965], [7.485, 3.846, 7.563], [7.272, 5.531, 9.512], [7.238, 3.66, 5.95], [0.405, 1.994, 6.73], [0.736, 2.773, 10.715], [6.178, 1.959, 9.212], [1.698, 5.361, 7.717], [1.226, 5.194, 14.178], [2.68, 9.256, 8.098], [5.11, 3.977, 10.343], [3.361, 9.842, 10.934], [9.018, 1.617, 10.499], [7.784, 0.582, 7.576], [1.443, 4.853, 6.186], [3.001, 4.612, 5.676], [6.799, 1.282, 11.67], [8.394, 4.509, 5.172], [8.338, 4.94, 8.421], [3.43, 1.327, 7.37], [1.965, 6.646, 8.656], [0.536, 7.417, 8.713], [8.282, 9.758, 14.098], [4.382, 4.26, 7.974], [9.396, 4.161, 9.407], [0.031, 8.687, 7.843], [7.431, 8.528, 7.418], [2.416, 9.739, 9.615], [3.562, 5.958, 12.506], [3.562, 8.326, 11.455], [0.649, 3.451, 6.093], [0.347, 5.81, 5.383], [7.036, 9.936, 9.765], [4.195, 2.248, 6.283], [9.213, 5.822, 5.698], [9.158, 5.789, 7.325], [6.18, 0.715, 10.299], [9.852, 1.128, 5.85], [2.756, 4.89, 14.693], [4.675, 5.84, 17.904], [8.248, 0.815, 6.022], [3.086, 7.684, 8.037], [8.273, 8.459, 6.003], [10.147, 2.132, 8.126], [3.715, 6.754, 11.155], [4.97, 3.045, 9.046], [3.798, 1.894, 8.843], [8.385, 1.395, 12.01], [8.323, 5.516, 18.688], [5.114, 6.57, 10.369], [9.16, 1.079, 21.562], [5.236, 9.916, 22.263], [4.916, 2.084, 13.536], [3.963, 2.773, 23.461], [5.436, 6.236, 21.951], [9.914, 7.762, 17.699], [9.465, 7.966, 20.96], [7.532, 3.984, 19.6], [5.85, 4.752, 18.313], [8.854, 3.923, 21.21], [10.039, 10.367, 19.44], [2.856, 7.798, 23.207], [2.549, 8.781, 17.485], [1.068, 4.449, 21.768], [5.33, 2.703, 21.92], [7.79, 1.036, 23.099], [0.398, 6.445, 21.75], [4.429, 0.255, 15.268], [0.946, 6.231, 19.882], [8.415, 7.41, 19.19], [2.616, 4.452, 23.07], [3.417, 9.753, 23.656], [8.415, 2.412, 18.772], [7.183, 6.903, 20.88], [10.498, 2.647, 22.028], [3.09, 0.157, 16.785], [6.035, 8.184, 22.752], [6.884, 6.024, 23.448], [3.822, 4.356, 21.425], [6.35, 4.422, 21.544], [5.776, 2.609, 19.758], [8.75, 9.557, 23.061], [1.162, 8.394, 22.298], [8.994, 3.533, 14.752], [2.218, 1.896, 15.431], [0.756, 9.096, 18.361], [4.886, 2.914, 17.941], [8.011, 7.658, 22.622], [9.657, 2.055, 16.04], [9.159, 2.706, 23.58], [0.762, 1.707, 13.309], [1.485, 2.782, 23.633], [1.586, 6.207, 23.512], [1.14, 0.79, 22.092], [3.132, 1.994, 17.863], [2.353, 3.654, 16.338], [2.804, 2.925, 12.488], [0.515, 4.258, 15.322], [10.247, 9.886, 21.499], [3.89, 7.826, 21.549], [4.41, 6.831, 19.136], [3.161, 1.137, 13.706], [6.174, 0.093, 23.838], [0.407, 0.739, 15.104], [0.866, 0.349, 17.217], [0.59, 2.521, 20.053], [2.055, 10.051, 14.864], [10.288, 1.899, 18.344], [3.784, 8.717, 19.413], [0.904, 3.504, 17.765], [7.922, 4.35, 22.946], [8.684, 5.474, 15.044], [6.453, 0.975, 21.534], [4.547, 10.134, 18.117], [4.506, 3.318, 15.934], [6.684, 2.788, 23.429], [9.314, 6.082, 22.958], [3.84, 0.977, 21.585], [4.041, 6.064, 23.47], [5.993, 1.718, 15.229], [2.715, 1.172, 23.231], [5.443, 9.429, 20.319], [2.66, 0.081, 12.137], [1.903, 9.181, 19.965], [0.788, 6.731, 14.27], [9.532, 7.368, 15.434], [1.847, 4.338, 19.611], [0.705, 4.438, 12.795], [6.152, 1.577, 17.253], [2.647, 8.085, 13.941], [4.665, 4.3, 13.473], [8.789, 2.62, 12.967], [2.52, 3.916, 9.932], [5.678, 8.631, 15.765], [6.574, 0.25, 19.048], [6.721, 5.862, 15.665], [7.379, 8.82, 18.414], [7.278, 0.299, 14.786]]}, "structure_after_r2SCAN": {"cell_angstrom": [10.5, 10.5, 29.0], "elements": "O O O Si O O O Si Si Si O O O O Si O O O O O O O O O O Si Si O O O Si Si O Si O O Si O O O Si Si Si O Si O O Si O O O O O O O O Si O Si O O Si Si O Si O Si Si O Si O O O Hf O O Hf O O Hf O O O Hf O O Hf Hf Hf O O Hf Hf O O O Hf Hf O O O O O O O Hf O Hf Hf Hf O O O O O O O Hf O O Hf O O Hf O Hf O O O Hf Hf O Hf O O O O O O O O Hf Hf O O O O Dy Dy O O Ag Dy O Ag Ag Dy Ag O O", "tags": "1001110110101101100000101001101011100010000010100111001000101100001101112212211111121222211122112122221221111212122211112211211111112121122221211111111111111111", "positions_angstrom": [[7.84, 8.402, 13.866], [8.244, 7.063, 5.162], [1.873, 1.411, 6.981], [1.042, 3.249, 12.134], [6.524, 3.496, 14.673], [2.478, 6.337, 10.141], [1.326, 9.439, 7.25], [6.113, 5.386, 10.66], [9.96, 2.702, 9.631], [7.905, 9.722, 8.457], [8.825, 10.972, 13.107], [9.821, 8.393, 6.44], [6.375, 5.169, 12.201], [4.219, 7.056, 16.148], [4.308, 3.884, 6.37], [2.768, 5.2, 17.557], [4.723, 0.149, 10.644], [9.495, 9.501, 8.787], [7.973, 9.884, 5.246], [5.726, 4.216, 5.647], [7.394, 2.097, 5.514], [3.8, 10.243, 7.475], [9.244, 9.918, 15.272], [7.485, 3.846, 7.563], [7.276, 5.569, 9.486], [7.238, 3.66, 5.95], [0.405, 1.994, 6.73], [0.817, 2.929, 10.518], [6.184, 1.958, 9.236], [1.698, 5.361, 7.717], [0.897, 5.548, 13.832], [2.68, 9.256, 8.098], [5.163, 3.999, 10.331], [3.329, 9.898, 10.945], [9.096, 1.691, 10.556], [7.784, 0.582, 7.576], [1.443, 4.853, 6.186], [3.001, 4.612, 5.676], [6.861, 1.244, 11.684], [8.394, 4.509, 5.172], [8.338, 4.94, 8.421], [3.43, 1.327, 7.37], [1.965, 6.646, 8.656], [0.536, 7.417, 8.713], [8.03, 9.918, 14.16], [4.382, 4.26, 7.974], [9.381, 4.183, 9.397], [0.031, 8.687, 7.843], [7.431, 8.528, 7.418], [2.422, 9.756, 9.603], [3.594, 6.01, 12.451], [3.597, 8.414, 11.484], [0.649, 3.451, 6.093], [0.347, 5.81, 5.383], [7.019, 9.935, 9.758], [4.195, 2.248, 6.283], [9.213, 5.822, 5.698], [9.158, 5.789, 7.325], [6.177, 0.713, 10.32], [9.852, 1.128, 5.85], [2.342, 5.23, 14.517], [4.026, 6.298, 17.565], [8.248, 0.815, 6.022], [3.086, 7.684, 8.037], [8.273, 8.459, 6.003], [10.147, 2.132, 8.126], [3.733, 6.857, 11.148], [4.972, 3.044, 9.054], [3.798, 1.894, 8.843], [8.376, 1.679, 12.032], [7.695, 5.996, 18.424], [5.102, 6.62, 10.311], [8.491, 1.544, 21.276], [4.568, 10.38, 21.977], [4.632, 2.096, 13.309], [3.294, 3.238, 23.174], [4.767, 6.701, 21.664], [9.334, 8.128, 17.541], [8.799, 8.424, 20.681], [6.9, 4.474, 19.32], [5.238, 5.232, 17.935], [8.197, 4.392, 20.931], [9.339, 10.824, 19.158], [2.187, 8.263, 22.921], [1.927, 9.193, 17.268], [0.399, 4.914, 21.481], [4.661, 3.168, 21.634], [7.121, 1.501, 22.812], [-0.27, 6.91, 21.464], [3.887, 0.578, 15.197], [0.356, 6.683, 19.623], [7.778, 7.879, 18.917], [1.947, 4.917, 22.784], [2.748, 10.218, 23.369], [7.818, 2.954, 18.47], [6.521, 7.357, 20.591], [9.829, 3.112, 21.741], [2.458, 0.617, 16.626], [5.366, 8.649, 22.466], [6.216, 6.488, 23.162], [3.153, 4.821, 21.138], [5.682, 4.886, 21.257], [5.172, 3.091, 19.466], [8.081, 10.022, 22.774], [0.493, 8.858, 22.011], [8.432, 3.947, 14.582], [1.66, 2.218, 15.202], [0.094, 9.584, 18.085], [4.36, 3.35, 17.585], [7.342, 8.123, 22.336], [9.121, 2.427, 15.744], [8.49, 3.171, 23.294], [0.505, 1.991, 12.994], [0.816, 3.247, 23.346], [0.918, 6.672, 23.225], [0.471, 1.255, 21.806], [2.563, 2.526, 17.609], [1.769, 3.997, 16.062], [2.631, 3.186, 12.431], [-0.002, 4.662, 14.898], [9.578, 10.351, 21.213], [3.221, 8.291, 21.263], [3.784, 7.291, 18.806], [2.77, 1.357, 13.555], [5.505, 0.558, 23.552], [-0.129, 1.05, 14.773], [0.327, 0.849, 17.032], [-0.037, 2.994, 19.762], [1.502, 10.362, 14.692], [9.674, 2.369, 18.05], [3.112, 9.16, 19.188], [0.278, 3.986, 17.453], [7.253, 4.814, 22.659], [8.072, 5.825, 15.102], [5.784, 1.44, 21.248], [3.886, 10.649, 17.986], [4.013, 3.589, 15.601], [6.015, 3.253, 23.142], [8.646, 6.547, 22.672], [3.171, 1.442, 21.298], [3.372, 6.529, 23.183], [5.603, 1.761, 15.042], [2.046, 1.637, 22.945], [4.829, 9.836, 20.065], [2.509, 0.182, 12.038], [1.221, 9.683, 19.696], [0.489, 7.09, 13.958], [9.302, 7.541, 15.268], [1.254, 4.786, 19.33], [0.579, 4.786, 12.406], [5.643, 1.932, 17.051], [2.578, 8.19, 14.687], [4.549, 4.356, 13.443], [8.576, 3.071, 12.77], [2.73, 4.071, 10.096], [5.356, 9.105, 16.346], [5.963, 0.763, 18.914], [6.138, 6.524, 15.399], [6.758, 9.321, 18.124], [6.746, 0.201, 14.683]]}, "notes_on_the_results": {"known_limit": "Where our DFT code holds a lanthanide's 4f shell in the core, it uses pslibrary's PAW files with an added f projector. That projector was set by agreement with VASP, so a repeat in VASP isn't wholly independent. "}, "run_times": ["melt and quench of 2 cells with the learned potential PET-MAD, 64 runs (160 atoms): 2,062 to 4,887 s each on 4 vCPUs (AMD EPYC, Intel Xeon).", "r²SCAN relaxation in our DFT code, 120 runs (160 atoms): 135 to 909 s each on 16 vCPUs (AMD EPYC, Intel Xeon).", "HSE06 single point in our DFT code, 3 runs (160 atoms): 547 to 818 s each on 16 vCPUs (AMD EPYC)."]}